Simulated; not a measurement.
{"formula": "Ba2Au2P", "space_group": "C2/m", "property": "optical response and colour of a metal", "method": {"name": "r²SCAN+rVV10", "program": "dft", "known_error": "In our tests on 21 metals, its reflectance near 633 nm missed the measured one by 4 percentage points in the median, but by 19 to 28 in copper, TiN and AuAl₂, and in an earlier test by 38 in VN."}, "notes": ["The spectrum is that of independent particles, without local fields or spin–orbit coupling. The free electrons' damping isn't calculated, but taken as 0.1 eV. The transitions between bands are smeared by 0.1 eV, and their lifetimes, which would smooth peaks and dips, are left out.", "A reflectance is a flat surface's at normal incidence, and the colour is that of its mirror reflection in daylight. They and ε are means over polarisations. The film is free-standing and has that mean ε, and the sunlight is AM1.5G. The sphere is far smaller than the wavelength, and a value for a range is a mean over photon energy.", "r²SCAN+rVV10 puts the filled d bands of Au too high, so any transitions from them begin too low, in a true metal by some tenths of an eV.", "The lowest plasmon is taken as the first energy at which ε₁ rises through zero with an ε₂ under 2, or under 5 if that zero is sharp. The strongest peak of energy loss can lie far higher. Over 8 eV ε₁ often grazes zero, so the plasmon can be many eV wide, and another zero could have counted. Its energy hasn't been tested against measurement."], "values": {"unscreened_plasma_energy_of_free_electrons_eV": 1.98, "least_unscreened_plasma_energy_over_polarisations_eV": 1.18, "polarisation_of_plasmon_and_onset": "in the direction in which the crystal conducts best", "lowest_plasmon_eV": 10.07, "interband_onset_eV": null, "reflectance_percent": {"450 nm": 39, "550 nm": 37, "633 nm": 40, "650 nm": 40}, "permittivity_at_633_nm": {"ε1": 6.1, "ε2": 12}, "interband_ε2": {"0.5 eV": 14, "0.75 eV": 8.7, "1 eV": 9.1, "1.25 eV": 8.9, "1.5 eV": 11, "2 eV": 12, "3 eV": 8.9, "5 eV": 5.3}, "colour_CIELAB": {"L*": 68, "a*": 2, "b*": 0, "C*": 2}, "sunlight_absorbed_by_an_opaque_piece_percent": 61, "daylight_through_a_10_nm_film_percent": 38, "width_of_hyperbolic_range_eV": 0.0, "absorption_of_a_small_sphere_in_water_um2_per_um3": {"400 to 700 nm": 16, "700 to 1350 nm": 4.9}, "mean_interband_ε2_from_800_to_2500_nm": 9.7}, "structure": {"cell": {"a": 11.936, "b": 4.374, "c": 12.591, "beta": 117.74}, "sites": [["Ba", "4i", 0.066, 0, 0.3645], ["Ba", "4i", 0.1983, 0, 0.1179], ["Au", "4i", 0.3727, 0, 0.41], ["Au", "4i", 0.4757, 0, 0.1073], ["P", "4i", 0.2338, 0, 0.6689]], "relaxed_in": "r²SCAN+rVV10", "starting_structure": "a calculated one from the Alexandria database"}, "ground_state": {"method": "r²SCAN+rVV10", "program": "dft", "energy_above_hull_meV_per_atom": 87, "magnetic_order": "none"}, "notes_on_the_results": {"notes": ["The free electrons' plasma energy is 1.98 eV (2.5 along b, 2.0 at 38° from a and 1.2 at 10° from c). The plasmon is given for light polarised in the direction in which the crystal conducts best. That polarisation's ε₁ first rises through zero at 0.72 eV, but with an ε₂ of 8.5 that is too damped to count as a plasmon. The lowest zero that is sharp, or has little loss, is the plasmon at 10.07 eV.", "Up to 8 eV, the mean ε₂ of the transitions between bands has a local peak of 13 at 1.7 eV. For light polarised in the direction in which the crystal conducts best, the ε₂ of the transitions between bands is already over 1 at 0.3 eV, the lowest energy that is looked at, so no onset is given. A clear window, in which it stays under 1 just above the plasmon, is looked for only where the plasmon lies under 5 eV.", "At 633 nm, depending on the polarisation, the reflectance runs from 36 to 43%, a contrast of 7 points.", "The absorption of a small sphere of it in water has no strong, clear peak between 0.5 and 5 eV, but rises to 58 μm² per μm³ by 5 eV. The sphere's plasmon needs ε₁ near −3.5 and a small ε₂.", "From 6.57 eV to 8 eV, the highest that is looked at, ε₁ is negative for one polarisation and positive for another, and that is the widest of several such stretches. But to count as hyperbolic it has to be larger in size than ε₂ in both, and no such range is 0.05 eV wide. Within that stretch it comes nearest at 7.36 eV, where ε is −0.79 + 3.5i along b and 0.47 + 3.4i at 14° from c."]}, "run_times": {"this_property": ["r²SCAN+rVV10 single point with independent-particle optics (10 atoms, 240 k-points, 163 bands, k·p interpolation between the k-points): 55 s on 16 vCPUs (AMD EPYC)."]}}